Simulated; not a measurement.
{"formula": "BiScTeO6", "space_group": "P-31c", "property": "phonon spectrum", "method": {"name": "harmonic phonons by finite displacements in r²SCAN", "program": "The DFT code for the forces and phonopy 4.13 for the interpolation, with our own scripts for the force constants and sums", "known_error": "In our tests of r²SCAN on insulators without moments, the highest optical frequency at Γ, without any longitudinal shift, was typically 1.3% from the measured one (91 crystals) and the entropy at 298 K 1.2% (62), with nine in ten within about 6 and 4%, but one soft polar mode was 30% too low."}, "notes": ["The force constants are from frozen waves at 4 distinct wavevectors, on a superlattice that is at least 10 Å across.", "The LO–TO splitting is from Born charges and ε∞ found by perturbation theory with r²SCAN.", "The optical frequencies at Γ are without the shift of the longitudinal modes.", "The sums over the modes are given whether or not the crystal survives to each temperature, and leave out anharmonicity and thermal expansion.", "An instability between the calculated wavevectors could be missed, as could a weak one to a uniform strain.", "The Debye temperature is that of a Debye spectrum with the same mean frequency, and can lie far from the usual one, which rests on the sound waves.", "The dispersion's lines are in the reciprocal axes of the conventional cell, and run from Γ up to the wave that doubles the primitive cell. A point with * is interpolated, which is least sure for the lowest branches, and can make a real mode imaginary. At ζ = 0 the longitudinal modes have their shift for that direction.", "The vibrations are calculated without spin–orbit coupling, which can shift them with such heavy atoms.", "The remaining notes are on the crystal's structure and ground state.", "With spin–orbit coupling a gap in r²SCAN is usually too narrow, so it needn't be nearer the real one than the gap without."], "values": {"has_imaginary_modes": false, "highest_frequency_cm-1": 713, "optical_frequencies_at_gamma_cm-1": [75, 75, 97, 97, 97, 105, 105, 128, 140, 153, 156, 185, 185, 200, 228, 228, 295, 295, 307, 307, 325, 325, 344, 344, 348, 348, 348, 377, 377, 429, 429, 439, 472, 472, 484, 484, 512, 512, 513, 571, 573, 575, 575, 576, 596, 596, 639, 639, 680, 686, 703], "highest_longitudinal_frequency_at_gamma_cm-1": 713, "frequencies_at_zone_boundary_cm-1": {"M": [31, 58, 71, 76, 79, 84, 85, 92, 111, 127, 129, 144, 161, 179, 195, 215, 218, 238, 238, 262, 273, 293, 295, 299, 301, 304, 321, 343, 354, 359, 411, 425, 439, 444, 464, 468, 469, 477, 485, 514, 520, 529, 571, 583, 594, 596, 599, 604, 609, 617, 675, 687, 689, 700], "A": [51, 51, 51, 51, 79, 79, 105, 105, 105, 105, 140, 140, 170, 170, 207, 207, 207, 207, 252, 252, 317, 317, 317, 317, 335, 335, 346, 346, 346, 346, 402, 402, 402, 402, 479, 479, 479, 479, 517, 517, 535, 535, 535, 535, 575, 575, 626, 626, 626, 626, 683, 683, 700, 700], "L": [65, 65, 74, 74, 78, 78, 89, 89, 117, 117, 136, 136, 174, 174, 199, 199, 237, 237, 256, 256, 285, 285, 290, 290, 304, 304, 335, 335, 359, 359, 434, 434, 435, 435, 454, 454, 472, 472, 501, 501, 541, 541, 559, 559, 587, 587, 598, 598, 629, 629, 682, 682, 692, 692]}, "dispersion_cm-1": {"(ζ, 0, 0)": {"ζ = 0": [0, 0, 0, 75, 75, 97, 97, 105, 105, 128, 140, 141, 153, 156, 185, 185, 200, 228, 228, 295, 295, 307, 316, 325, 325, 344, 348, 348, 348, 349, 377, 429, 429, 432, 439, 472, 484, 484, 503, 512, 513, 555, 571, 573, 575, 575, 576, 596, 639, 639, 680, 686, 703, 713], "ζ = 1/4*": [40, 53, 65, 77, 88, 91, 99, 102, 108, 119, 139, 145, 147, 159, 193, 200, 201, 228, 242, 268, 292, 305, 312, 314, 322, 329, 333, 340, 345, 353, 407, 412, 426, 443, 447, 471, 481, 482, 488, 507, 533, 543, 551, 570, 578, 589, 592, 604, 627, 633, 687, 689, 690, 707], "ζ = 1/2": [31, 58, 71, 76, 79, 84, 85, 92, 111, 127, 129, 144, 161, 179, 195, 215, 218, 238, 238, 262, 273, 293, 295, 299, 301, 304, 321, 343, 354, 359, 411, 425, 439, 444, 464, 468, 469, 477, 485, 514, 520, 529, 571, 583, 594, 596, 599, 604, 609, 617, 675, 687, 689, 700]}, "(ζ, ζ, 0)": {"ζ = 0": [0, 0, 0, 75, 75, 97, 97, 105, 105, 128, 140, 141, 153, 156, 185, 185, 200, 228, 228, 295, 295, 307, 316, 325, 325, 344, 348, 348, 348, 349, 377, 429, 429, 432, 439, 472, 484, 484, 503, 512, 513, 555, 571, 573, 575, 575, 576, 596, 639, 639, 680, 686, 703, 713], "ζ = 1/3*": [63, 63, 75, 77, 77, 79, 107, 107, 115, 125, 137, 137, 173, 173, 189, 193, 233, 233, 248, 248, 287, 287, 293, 303, 303, 319, 319, 328, 353, 364, 416, 416, 446, 449, 449, 459, 460, 489, 501, 501, 544, 546, 548, 548, 579, 579, 607, 607, 632, 632, 673, 679, 694, 694], "ζ = 1/2": [31, 58, 71, 76, 79, 84, 85, 92, 111, 127, 129, 144, 161, 179, 195, 215, 218, 238, 238, 262, 273, 293, 295, 299, 301, 304, 321, 343, 354, 359, 411, 425, 439, 444, 464, 468, 469, 477, 485, 514, 520, 529, 571, 583, 594, 596, 599, 604, 609, 617, 675, 687, 689, 700]}, "(0, 0, ζ)": {"ζ = 0": [0, 0, 0, 75, 75, 97, 97, 105, 105, 125, 128, 140, 156, 176, 185, 185, 228, 228, 240, 295, 295, 307, 307, 325, 325, 344, 344, 348, 348, 348, 377, 377, 429, 429, 472, 472, 484, 484, 512, 512, 513, 522, 573, 575, 575, 576, 596, 596, 639, 639, 680, 686, 697, 703], "ζ = 1/4*": [28, 28, 41, 68, 68, 100, 100, 106, 106, 110, 130, 143, 162, 174, 191, 191, 222, 222, 242, 271, 311, 311, 318, 323, 323, 345, 345, 345, 347, 347, 384, 384, 421, 421, 475, 475, 482, 482, 514, 519, 519, 520, 558, 558, 574, 576, 610, 610, 636, 636, 681, 685, 698, 702], "ζ = 1/2": [51, 51, 51, 51, 79, 79, 105, 105, 105, 105, 140, 140, 170, 170, 207, 207, 207, 207, 252, 252, 317, 317, 317, 317, 335, 335, 346, 346, 346, 346, 402, 402, 402, 402, 479, 479, 479, 479, 517, 517, 535, 535, 535, 535, 575, 575, 626, 626, 626, 626, 683, 683, 700, 700]}}, "density_of_states": {"bin_width_cm-1": 40, "percent_of_modes": [0, 8, 10, 6, 4, 5, 4, 10, 8, 1, 6, 8, 5, 5, 8, 6, 1, 6]}, "mean_frequency_cm-1": 355, "mean_frequency_by_element_cm-1": {"Bi": 88, "Sc": 286, "Te": 251, "O": 428}, "debye_temperature_of_the_mean_frequency_K": 681, "widest_gap_cm-1": 9, "branch_groups": [{"branches": 30, "range_cm-1": [0, 368], "kinetic_energy_percent": {"O": 49, "Bi": 20, "Sc": 16, "Te": 15}}, {"branches": 24, "range_cm-1": [377, 713], "kinetic_energy_percent": {"O": 89}}], "zero_point_energy_meV_per_atom": 66.0, "vibrational_free_energy_meV_per_atom": {"50 K": 66, "100 K": 64, "200 K": 54, "298 K": 36, "600 K": -53, "1000 K": -227}, "vibrational_entropy_J_per_K_mol_atoms": {"50 K": 1.9, "100 K": 5.7, "200 K": 13.6, "298 K": 20.4, "600 K": 35.4, "1000 K": 47.5}, "isochoric_heat_capacity_J_per_K_mol_atoms": {"50 K": 3.6, "100 K": 8.0, "200 K": 15.0, "298 K": 19.0, "600 K": 23.1, "1000 K": 24.3}, "isochoric_specific_heat_at_298_K_J_per_g_K": 0.359, "mean_on_site_force_constant_N_per_m": {"Bi": 133, "Sc": 264, "Te": 714, "O": 201}, "rms_displacement_along_one_axis_at_298_K_Å": {"Bi": 0.082, "Sc": 0.077, "Te": 0.061, "O": 0.087}, "rms_displacement_along_one_axis_at_0_K_Å": {"Bi": 0.033, "Sc": 0.042, "Te": 0.029, "O": 0.057}, "rms_displacement_by_axis_at_298_K_Å": {"Bi": {"c": 0.078, "perpendicular to c": 0.085}, "Sc": {"c": 0.096, "perpendicular to c": 0.065}, "Te": {"c": 0.067, "perpendicular to c": 0.057}, "O": {"c": 0.092, "perpendicular to c": 0.085}}}, "structure": {"cell": {"a": 5.357, "c": 9.79}, "sites": [["Bi", "2b", 0, 0, 0], ["Sc", "2c", "1/3", "2/3", 0.25], ["Te", "2d", "2/3", "1/3", 0.25], ["O", "12i", 0.0244, 0.3778, 0.6401]], "relaxed_in": "r²SCAN", "starting_structure": "a calculated one from the Alexandria database"}, "ground_state": {"method": "r²SCAN", "program": "dft", "energy_above_hull_meV_per_atom": 24, "magnetic_order": "none"}, "notes_on_the_results": {"notes": ["The zone's boundary is listed only where a wave doubles the cell. The softest mode there has 61% of its kinetic energy on Bi, 16% on O and 15% on Sc, and moves the atoms mostly perpendicular to c.", "The remaining notes are on the crystal's structure and ground state.", "Without spin–orbit coupling, a wide gap in r²SCAN of an oxide of Bi is typically within about 10% of the measured edge of absorption."]}, "run_times": {"this_property": ["r²SCAN single point (18 atoms, 96 k-points): 15 s on 4 vCPUs (AMD EPYC).", "r²SCAN single point, 47 runs: from 12 s (18 atoms, 96 k-points) to 36 s (36 atoms, 48 k-points) on 16 vCPUs (AMD EPYC), summing to 18 min.", "r²SCAN DFPT permittivity and Born charges with their ground state (18 atoms, 75 k-points, further k-points of its own for the field's response): 22 s on 16 vCPUs (AMD EPYC).", "phonopy, phonon spectrum and thermal properties from given force constants (18 atoms): 4 s on 4 vCPUs (AMD EPYC).", "phonopy, phonon density of states from given force constants (18 atoms): 2 s on 4 vCPUs (AMD EPYC).", "phonopy, phonon dispersion from given force constants (18 atoms): 1 s on 4 vCPUs (AMD EPYC).", "Together these used 5.1 vCPU-hours."]}}